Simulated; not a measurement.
{"series": "HfO2 with n uncompensated anion vacancies, in a cell of 32 formula units, as a (001) film at -2% strain", "what_changes": "the number n", "about": "These values are gathered from the members' own records, and the series may have further members that aren't given here. A pair of members is compared in the methods that have both. The methods disagree on it if two put it in opposite orders, each by more than any stated margin, and it's otherwise too close to tell if one is within that margin. Signs are counted likewise. A percentage is null where the mean size is within the margin. Agreement between methods doesn't show that they're right.", "quantities": [{"quantity": "the monoclinic (P2₁/c) phase's energy over that of the polar phase in the film's named orientation, in meV per formula unit", "methods_and_checks": ["DFT, from structures that the learned potential PET-MAD proposed. Each semilocal functional has its own relaxations, and any other method is a single point on those of r²SCAN+rVV10. A film is a bulk cell, strained from its own composition's stress-free polar phase. This phase takes its lowest orientation on that plane in r²SCAN+rVV10, while the polar one that it's set against isn't turned. The other methods mostly keep that orientation, which needn't be their lowest. The nearest checks against measurements follow, for r²SCAN+rVV10. The tetragonal phase's energy over the monoclinic's at 0 K, against the heats of that change in hot HfO2 and ZrO2: 28% too high on 2 values (mark 30%); the change is 98% off. This missed our marks. Whether the dopants with which one lab found a high remanent polarisation (Y, La, Sr, Ba, Nd, Sm and Er) favour polar over monoclinic HfO2, at 6.25%, more than those with a low one (Al, Ga, In, Mg, Co and Ni): 42 of 42 pairs go the right way. This met our marks. The order within either group wasn't tested. Which way HfO2's phases move with more Y, Sr, Ba, Mg or Ce, against experiment: 5 of 6 go the right way. This met our marks. The wrong one is Mg's."], "members": [{"member": "n = 0 (Hf32O64)", "r²SCAN+rVV10": -36.4, "r²SCAN": -52.6, "PBEsol": -51.6, "LDA": -40.5, "HSE06": -56.7, "RPA@r²SCAN": -33.0}, {"member": "n = 1 (Hf32O63)", "r²SCAN+rVV10": -30.7, "r²SCAN": -46.8, "PBEsol": -45.9, "LDA": -34.8, "HSE06": -50.7}, {"member": "n = 2 (Hf32O62)", "r²SCAN+rVV10": -28.8, "r²SCAN": -45.0, "PBEsol": -43.6, "LDA": -34.1, "HSE06": -49.1}], "agreement": {"margin": 2.0, "all methods": {"on_each_member's_sign": {"agree": 3, "disagree": 0}, "on_each_pair's_order": {"agree": 2, "disagree": 0, "too_close_to_tell": 1}}, "r²SCAN against r²SCAN+rVV10": {"on_each_member's_sign": {"agree": 3, "disagree": 0}, "on_each_pair's_order": {"agree": 2, "disagree": 0, "too_close_to_tell": 1}, "mean_difference": -16.2, "mean_absolute_difference_as_percent_of_the_mean_size": 50.6, "mean_absolute_difference_in_changes_between_members_as_percent_of_their_mean_size": 1.3}, "PBEsol against r²SCAN+rVV10": {"on_each_member's_sign": {"agree": 3, "disagree": 0}, "on_each_pair's_order": {"agree": 2, "disagree": 0, "too_close_to_tell": 1}, "mean_difference": -15.1, "mean_absolute_difference_as_percent_of_the_mean_size": 47.1, "mean_absolute_difference_in_changes_between_members_as_percent_of_their_mean_size": 5.3}, "LDA against r²SCAN+rVV10": {"on_each_member's_sign": {"agree": 3, "disagree": 0}, "on_each_pair's_order": {"agree": 2, "disagree": 0, "too_close_to_tell": 1}, "mean_difference": -4.5, "mean_absolute_difference_as_percent_of_the_mean_size": 14.1, "mean_absolute_difference_in_changes_between_members_as_percent_of_their_mean_size": 15.8}, "HSE06 against r²SCAN+rVV10": {"on_each_member's_sign": {"agree": 3, "disagree": 0}, "on_each_pair's_order": {"agree": 2, "disagree": 0, "too_close_to_tell": 1}, "mean_difference": -20.2, "mean_absolute_difference_as_percent_of_the_mean_size": 63.2, "mean_absolute_difference_in_changes_between_members_as_percent_of_their_mean_size": 3.9}}}, {"quantity": "the tetragonal (P4₂/nmc) phase's energy over that of the polar phase in the film's named orientation, in meV per formula unit", "methods_and_checks": ["DFT, from structures that the learned potential PET-MAD proposed. Each semilocal functional has its own relaxations, and any other method is a single point on those of r²SCAN+rVV10. A film is a bulk cell, strained from its own composition's stress-free polar phase. This phase takes its lowest orientation on that plane in r²SCAN+rVV10, while the polar one that it's set against isn't turned. The other methods mostly keep that orientation, which needn't be their lowest. The nearest checks against measurements follow, for r²SCAN+rVV10. The tetragonal phase's energy over the monoclinic's at 0 K, against the heats of that change in hot HfO2 and ZrO2: 28% too high on 2 values (mark 30%); the change is 98% off. This missed our marks. Whether the dopants with which one lab found a high remanent polarisation (Y, La, Sr, Ba, Nd, Sm and Er) favour polar over monoclinic HfO2, at 6.25%, more than those with a low one (Al, Ga, In, Mg, Co and Ni): 42 of 42 pairs go the right way. This met our marks. The order within either group wasn't tested. Which way HfO2's phases move with more Y, Sr, Ba, Mg or Ce, against experiment: 5 of 6 go the right way. This met our marks. The wrong one is Mg's."], "members": [{"member": "n = 0 (Hf32O64)", "r²SCAN+rVV10": 74.9, "r²SCAN": 77.1, "PBEsol": 68.4, "HSE06": 61.9, "RPA@r²SCAN": 68.8}, {"member": "n = 1 (Hf32O63)", "r²SCAN+rVV10": 70.5, "r²SCAN": 72.0, "PBEsol": 65.1, "LDA": 57.2, "HSE06": 57.8}, {"member": "n = 2 (Hf32O62)", "note": "Its own record lists a doubt. Of the Hf and Zr that could have eight bonds in the tetragonal cell, fewer keep them in r²SCAN (33%) than in r²SCAN+rVV10 (100%). So that cell has distorted there, and part of the difference between the functionals is one of structure.", "r²SCAN+rVV10": 66.4, "PBEsol": 61.8, "LDA": 53.7, "HSE06": 53.4}]}, {"quantity": "the best-oriented polar phase's energy over that of the polar phase in the film's named orientation, in meV per formula unit", "methods_and_checks": ["DFT, from structures that the learned potential PET-MAD proposed. Each semilocal functional has its own relaxations, and any other method is a single point on those of r²SCAN+rVV10. A film is a bulk cell, strained from its own composition's stress-free polar phase. This phase takes its lowest orientation on that plane in r²SCAN+rVV10, while the polar one that it's set against isn't turned. The other methods mostly keep that orientation, which needn't be their lowest. The nearest checks against measurements follow, for r²SCAN+rVV10. The tetragonal phase's energy over the monoclinic's at 0 K, against the heats of that change in hot HfO2 and ZrO2: 28% too high on 2 values (mark 30%); the change is 98% off. This missed our marks. Whether the dopants with which one lab found a high remanent polarisation (Y, La, Sr, Ba, Nd, Sm and Er) favour polar over monoclinic HfO2, at 6.25%, more than those with a low one (Al, Ga, In, Mg, Co and Ni): 42 of 42 pairs go the right way. This met our marks. The order within either group wasn't tested. Which way HfO2's phases move with more Y, Sr, Ba, Mg or Ce, against experiment: 5 of 6 go the right way. This met our marks. The wrong one is Mg's."], "members": [{"member": "n = 0 (Hf32O64)", "r²SCAN+rVV10": -24.0, "r²SCAN": -22.9, "PBEsol": -22.9, "LDA": -24.3, "HSE06": -34.7, "RPA@r²SCAN": -24.8}, {"member": "n = 1 (Hf32O63)", "r²SCAN+rVV10": -22.5, "r²SCAN": -21.9, "PBEsol": -21.6, "LDA": -22.6, "HSE06": -33.4}, {"member": "n = 2 (Hf32O62)", "r²SCAN+rVV10": -20.1, "r²SCAN": -19.8, "PBEsol": -19.3, "LDA": -19.9, "HSE06": -31.6}], "agreement": {"margin": 2.0, "all methods": {"on_each_member's_sign": {"agree": 3, "disagree": 0}, "on_each_pair's_order": {"agree": 1, "disagree": 0, "too_close_to_tell": 2}}, "r²SCAN against r²SCAN+rVV10": {"on_each_member's_sign": {"agree": 3, "disagree": 0}, "on_each_pair's_order": {"agree": 2, "disagree": 0, "too_close_to_tell": 1}, "mean_difference": 0.667, "mean_absolute_difference_as_percent_of_the_mean_size": 3.0, "mean_absolute_difference_in_changes_between_members_as_percent_of_their_mean_size": 20.5}, "PBEsol against r²SCAN+rVV10": {"on_each_member's_sign": {"agree": 3, "disagree": 0}, "on_each_pair's_order": {"agree": 2, "disagree": 0, "too_close_to_tell": 1}, "mean_difference": 0.933, "mean_absolute_difference_as_percent_of_the_mean_size": 4.2, "mean_absolute_difference_in_changes_between_members_as_percent_of_their_mean_size": 7.7}, "LDA against r²SCAN+rVV10": {"on_each_member's_sign": {"agree": 3, "disagree": 0}, "on_each_pair's_order": {"agree": 2, "disagree": 0, "too_close_to_tell": 1}, "mean_difference": -0.0667, "mean_absolute_difference_as_percent_of_the_mean_size": 0.9, "mean_absolute_difference_in_changes_between_members_as_percent_of_their_mean_size": 12.8}, "HSE06 against r²SCAN+rVV10": {"on_each_member's_sign": {"agree": 3, "disagree": 0}, "on_each_pair's_order": {"agree": 1, "disagree": 0, "too_close_to_tell": 2}, "mean_difference": -11.0, "mean_absolute_difference_as_percent_of_the_mean_size": 49.7, "mean_absolute_difference_in_changes_between_members_as_percent_of_their_mean_size": 20.5}}}, {"quantity": "the polar phase's gap, in eV", "methods_and_checks": ["DFT, from structures that the learned potential PET-MAD proposed. Each semilocal functional has its own relaxations, and any other method is a single point on those of r²SCAN+rVV10. A film is a bulk cell, strained from its own composition's stress-free polar phase. The gap counts a defect's level. The nearest checks against measurements follow. The HSE06 gap, against a film of Hf0.5Zr0.5O2: 6% too high on 1 value (mark 10%). This met our marks."], "members": [{"member": "n = 0 (Hf32O64)", "r²SCAN+rVV10": 4.96, "r²SCAN": 4.97, "PBEsol": 4.35, "LDA": 4.32, "HSE06": 6.13, "G₀W₀@r²SCAN": 6.52}, {"member": "n = 1 (Hf32O63)", "r²SCAN+rVV10": 2.17, "r²SCAN": 2.16, "PBEsol": 1.79, "LDA": 1.73, "HSE06": 2.84}, {"member": "n = 2 (Hf32O62)", "r²SCAN+rVV10": 1.66, "r²SCAN": 1.64, "PBEsol": 1.35, "LDA": 1.33, "HSE06": 2.25}], "agreement": {"margin": 0.03, "all methods": {"on_each_member's_sign": {"agree": 3, "disagree": 0}, "on_each_pair's_order": {"agree": 3, "disagree": 0}}, "r²SCAN against r²SCAN+rVV10": {"on_each_member's_sign": {"agree": 3, "disagree": 0}, "on_each_pair's_order": {"agree": 3, "disagree": 0}, "mean_difference": -0.00667, "mean_absolute_difference_as_percent_of_the_mean_size": 0.5, "mean_absolute_difference_in_changes_between_members_as_percent_of_their_mean_size": 0.9}, "PBEsol against r²SCAN+rVV10": {"on_each_member's_sign": {"agree": 3, "disagree": 0}, "on_each_pair's_order": {"agree": 3, "disagree": 0}, "mean_difference": -0.433, "mean_absolute_difference_as_percent_of_the_mean_size": 14.8, "mean_absolute_difference_in_changes_between_members_as_percent_of_their_mean_size": 9.1}, "LDA against r²SCAN+rVV10": {"on_each_member's_sign": {"agree": 3, "disagree": 0}, "on_each_pair's_order": {"agree": 3, "disagree": 0}, "mean_difference": -0.47, "mean_absolute_difference_as_percent_of_the_mean_size": 16.0, "mean_absolute_difference_in_changes_between_members_as_percent_of_their_mean_size": 9.4}, "HSE06 against r²SCAN+rVV10": {"on_each_member's_sign": {"agree": 3, "disagree": 0}, "on_each_pair's_order": {"agree": 3, "disagree": 0}, "mean_difference": 0.81, "mean_absolute_difference_as_percent_of_the_mean_size": 27.6, "mean_absolute_difference_in_changes_between_members_as_percent_of_their_mean_size": 17.6}}}, {"quantity": "the barrier to uniform reversal by the tetragonal structure, in meV per formula unit", "methods_and_checks": ["DFT, from structures that the learned potential PET-MAD proposed. Each semilocal functional has its own relaxations, and any other method is a single point on those of r²SCAN+rVV10. A film is a bulk cell, strained from its own composition's stress-free polar phase. A barrier is its top over the starting state, so it leaves out the larger climb from any lower structure on the way. Barriers have no measured values. The nearest checks against measurements follow, for r²SCAN+rVV10. The steepest slope of a uniform reversal's energy against its polarisation, on the route where it's least, against the coercive fields along c of (111) HfO2 films with Ce, Y or Zr: 7.7 times as large on 5 values (mark 50%). This missed our marks. Films switch by nuclei and moving walls."], "members": [{"member": "n = 0 (Hf32O64)", "r²SCAN+rVV10": 90.6, "r²SCAN": 90.0, "PBEsol": 83.0, "LDA": 80.6, "HSE06": 81.9, "RPA@r²SCAN": 85.4}, {"member": "n = 1 (Hf32O63)", "r²SCAN+rVV10": 86.3, "r²SCAN": 85.2, "PBEsol": 79.5, "LDA": 77.2, "HSE06": 77.9}, {"member": "n = 2 (Hf32O62)", "r²SCAN+rVV10": 82.1, "r²SCAN": 80.9, "PBEsol": 76.2, "LDA": 73.8, "HSE06": 73.6}], "agreement": {"margin": 2.0, "all methods": {"on_each_member's_sign": {"agree": 3, "disagree": 0}, "on_each_pair's_order": {"agree": 3, "disagree": 0}}, "r²SCAN against r²SCAN+rVV10": {"on_each_member's_sign": {"agree": 3, "disagree": 0}, "on_each_pair's_order": {"agree": 3, "disagree": 0}, "mean_difference": -0.967, "mean_absolute_difference_as_percent_of_the_mean_size": 1.1, "mean_absolute_difference_in_changes_between_members_as_percent_of_their_mean_size": 7.1}, "PBEsol against r²SCAN+rVV10": {"on_each_member's_sign": {"agree": 3, "disagree": 0}, "on_each_pair's_order": {"agree": 3, "disagree": 0}, "mean_difference": -6.77, "mean_absolute_difference_as_percent_of_the_mean_size": 7.8, "mean_absolute_difference_in_changes_between_members_as_percent_of_their_mean_size": 20.0}, "LDA against r²SCAN+rVV10": {"on_each_member's_sign": {"agree": 3, "disagree": 0}, "on_each_pair's_order": {"agree": 3, "disagree": 0}, "mean_difference": -9.13, "mean_absolute_difference_as_percent_of_the_mean_size": 10.6, "mean_absolute_difference_in_changes_between_members_as_percent_of_their_mean_size": 20.0}, "HSE06 against r²SCAN+rVV10": {"on_each_member's_sign": {"agree": 3, "disagree": 0}, "on_each_pair's_order": {"agree": 3, "disagree": 0}, "mean_difference": -8.53, "mean_absolute_difference_as_percent_of_the_mean_size": 9.9, "mean_absolute_difference_in_changes_between_members_as_percent_of_their_mean_size": 3.5}}}, {"quantity": "the barrier to uniform reversal across the cation planes, in meV per formula unit", "methods_and_checks": ["DFT, from structures that the learned potential PET-MAD proposed. Each semilocal functional has its own relaxations, and any other method is a single point on those of r²SCAN+rVV10. A film is a bulk cell, strained from its own composition's stress-free polar phase. A barrier is its top over the starting state, so it leaves out the larger climb from any lower structure on the way. Barriers have no measured values. The nearest checks against measurements follow, for r²SCAN+rVV10. The steepest slope of a uniform reversal's energy against its polarisation, on the route where it's least, against the coercive fields along c of (111) HfO2 films with Ce, Y or Zr: 7.7 times as large on 5 values (mark 50%). This missed our marks. Films switch by nuclei and moving walls."], "members": [{"member": "n = 0 (Hf32O64)", "note": "Its own record lists a doubt. In LDA the band across the cation planes settled on another way than in r²SCAN+rVV10, so its top (142.1 meV per formula unit) isn't counted as this route's barrier.", "r²SCAN+rVV10": 164.6, "r²SCAN": 173.9, "PBEsol": 168.0, "HSE06": 188.9, "RPA@r²SCAN": 181.8}, {"member": "n = 1 (Hf32O63)", "r²SCAN+rVV10": 138.5, "r²SCAN": 150.8, "PBEsol": 137.2, "LDA": 134.7, "HSE06": 159.6}, {"member": "n = 2 (Hf32O62)", "r²SCAN+rVV10": 135.2, "r²SCAN": 148.2, "PBEsol": 133.2, "LDA": 129.1, "HSE06": 157.8}], "agreement": {"margin": 2.0, "all methods": {"on_each_member's_sign": {"agree": 3, "disagree": 0}, "on_each_pair's_order": {"agree": 2, "disagree": 0, "too_close_to_tell": 1}}, "r²SCAN against r²SCAN+rVV10": {"on_each_member's_sign": {"agree": 3, "disagree": 0}, "on_each_pair's_order": {"agree": 3, "disagree": 0}, "mean_difference": 11.5, "mean_absolute_difference_as_percent_of_the_mean_size": 7.9, "mean_absolute_difference_in_changes_between_members_as_percent_of_their_mean_size": 12.6}, "PBEsol against r²SCAN+rVV10": {"on_each_member's_sign": {"agree": 3, "disagree": 0}, "on_each_pair's_order": {"agree": 3, "disagree": 0}, "mean_difference": 0.0333, "mean_absolute_difference_as_percent_of_the_mean_size": 1.5, "mean_absolute_difference_in_changes_between_members_as_percent_of_their_mean_size": 18.4}, "HSE06 against r²SCAN+rVV10": {"on_each_member's_sign": {"agree": 3, "disagree": 0}, "on_each_pair's_order": {"agree": 2, "disagree": 0, "too_close_to_tell": 1}, "mean_difference": 22.7, "mean_absolute_difference_as_percent_of_the_mean_size": 15.5, "mean_absolute_difference_in_changes_between_members_as_percent_of_their_mean_size": 10.9}, "LDA against r²SCAN+rVV10": {"on_each_member's_sign": {"agree": 2, "disagree": 0}, "on_each_pair's_order": {"agree": 1, "disagree": 0}, "mean_difference": -4.95, "mean_absolute_difference_as_percent_of_the_mean_size": 3.6, "mean_absolute_difference_in_changes_between_members_as_percent_of_their_mean_size": 69.7}}}, {"quantity": "the barrier on the lowest free path found, in meV per formula unit", "methods_and_checks": ["DFT, from structures that the learned potential PET-MAD proposed. Each semilocal functional has its own relaxations, and any other method is a single point on those of r²SCAN+rVV10. A film is a bulk cell, strained from its own composition's stress-free polar phase. A barrier is its top over the starting state, so it leaves out the larger climb from any lower structure on the way. On a free path the rows of atoms needn't reverse in step, so its barrier depends on the cell's size. The main method is r²SCAN+rVV10. The other methods have only the saddle that is highest in the main one. Barriers have no measured values. The nearest checks against measurements follow, for r²SCAN+rVV10. The steepest slope of a uniform reversal's energy against its polarisation, on the route where it's least, against the coercive fields along c of (111) HfO2 films with Ce, Y or Zr: 7.7 times as large on 5 values (mark 50%). This missed our marks. Films switch by nuclei and moving walls."], "members": [{"member": "n = 0 (Hf32O64)", "r²SCAN+rVV10": 33.2, "r²SCAN": 34.0, "PBEsol": 32.2, "LDA": 34.0, "HSE06": 36.1}, {"member": "n = 1 (Hf32O63)", "r²SCAN+rVV10": 34.3, "r²SCAN": 34.0, "PBEsol": 31.6, "LDA": 34.7, "HSE06": 36.2}, {"member": "n = 2 (Hf32O62)", "r²SCAN+rVV10": 33.8, "r²SCAN": 34.7, "PBEsol": 32.3, "LDA": 33.7, "HSE06": 36.8}], "agreement": {"margin": 2.0, "all methods": {"on_each_member's_sign": {"agree": 3, "disagree": 0}, "on_each_pair's_order": {"agree": 0, "disagree": 0, "too_close_to_tell": 3}}, "r²SCAN against r²SCAN+rVV10": {"on_each_member's_sign": {"agree": 3, "disagree": 0}, "on_each_pair's_order": {"agree": 0, "disagree": 0, "too_close_to_tell": 3}, "mean_difference": 0.467, "mean_absolute_difference_as_percent_of_the_mean_size": 2.0, "mean_absolute_difference_in_changes_between_members_as_percent_of_their_mean_size": null}, "PBEsol against r²SCAN+rVV10": {"on_each_member's_sign": {"agree": 3, "disagree": 0}, "on_each_pair's_order": {"agree": 0, "disagree": 0, "too_close_to_tell": 3}, "mean_difference": -1.73, "mean_absolute_difference_as_percent_of_the_mean_size": 5.1, "mean_absolute_difference_in_changes_between_members_as_percent_of_their_mean_size": null}, "LDA against r²SCAN+rVV10": {"on_each_member's_sign": {"agree": 3, "disagree": 0}, "on_each_pair's_order": {"agree": 0, "disagree": 0, "too_close_to_tell": 3}, "mean_difference": 0.367, "mean_absolute_difference_as_percent_of_the_mean_size": 1.3, "mean_absolute_difference_in_changes_between_members_as_percent_of_their_mean_size": null}, "HSE06 against r²SCAN+rVV10": {"on_each_member's_sign": {"agree": 3, "disagree": 0}, "on_each_pair's_order": {"agree": 0, "disagree": 0, "too_close_to_tell": 3}, "mean_difference": 2.6, "mean_absolute_difference_as_percent_of_the_mean_size": 7.7, "mean_absolute_difference_in_changes_between_members_as_percent_of_their_mean_size": null}}}, {"quantity": "the polarisation that reverses by the tetragonal structure, in μC/cm²", "methods_and_checks": ["DFT, from structures that the learned potential PET-MAD proposed. Each semilocal functional has its own relaxations, and any other method is a single point on those of r²SCAN+rVV10. A film is a bulk cell, strained from its own composition's stress-free polar phase. The nearest checks against measurements follow, for r²SCAN+rVV10. The polarisation by the tetragonal route, against spontaneous ones inferred from Y-doped HfO2 films: 12% off on 3 values (mark 20%). This met our marks. That polarisation, against √3 times the remanent one of (111) HfO2 films with Ce, Y or Zr: 2.1 times as large on 5 values (mark 20%); the changes are 46% off; 2 of 2 go the right way. This missed our marks. A remanent value counts only the part of a film that is polar and switches."], "members": [{"member": "n = 0 (Hf32O64)", "r²SCAN": 58.7, "LDA": 62.2}, {"member": "n = 1 (Hf32O63)", "r²SCAN+rVV10": 60.6, "r²SCAN": 59.0, "PBEsol": 60.8, "LDA": 62.7}, {"member": "n = 2 (Hf32O62)", "r²SCAN+rVV10": 60.9, "r²SCAN": 59.3, "PBEsol": 61.2, "LDA": 63.2}]}, {"quantity": "the polarisation that reverses across the cation planes, in μC/cm²", "methods_and_checks": ["DFT, from structures that the learned potential PET-MAD proposed. Each semilocal functional has its own relaxations, and any other method is a single point on those of r²SCAN+rVV10. A film is a bulk cell, strained from its own composition's stress-free polar phase. The nearest checks against measurements follow, for r²SCAN+rVV10. The polarisation by the tetragonal route, against spontaneous ones inferred from Y-doped HfO2 films: 12% off on 3 values (mark 20%). This met our marks. That polarisation, against √3 times the remanent one of (111) HfO2 films with Ce, Y or Zr: 2.1 times as large on 5 values (mark 20%); the changes are 46% off; 2 of 2 go the right way. This missed our marks. A remanent value counts only the part of a film that is polar and switches."], "members": [{"member": "n = 0 (Hf32O64)", "r²SCAN+rVV10": 66.7, "r²SCAN": 67.8, "PBEsol": 66.7, "LDA": 67.1}, {"member": "n = 1 (Hf32O63)", "r²SCAN+rVV10": 66.6, "r²SCAN": 67.5, "PBEsol": 66.4, "LDA": 66.6}, {"member": "n = 2 (Hf32O62)", "r²SCAN+rVV10": 66.3, "r²SCAN": 67.2, "PBEsol": 66.0, "LDA": 66.2}], "agreement": {"margin": 0.3, "all methods": {"on_each_member's_sign": {"agree": 3, "disagree": 0}, "on_each_pair's_order": {"agree": 1, "disagree": 0, "too_close_to_tell": 2}}, "r²SCAN against r²SCAN+rVV10": {"on_each_member's_sign": {"agree": 3, "disagree": 0}, "on_each_pair's_order": {"agree": 1, "disagree": 0, "too_close_to_tell": 2}, "mean_difference": 0.967, "mean_absolute_difference_as_percent_of_the_mean_size": 1.5, "mean_absolute_difference_in_changes_between_members_as_percent_of_their_mean_size": null}, "PBEsol against r²SCAN+rVV10": {"on_each_member's_sign": {"agree": 3, "disagree": 0}, "on_each_pair's_order": {"agree": 1, "disagree": 0, "too_close_to_tell": 2}, "mean_difference": -0.167, "mean_absolute_difference_as_percent_of_the_mean_size": 0.3, "mean_absolute_difference_in_changes_between_members_as_percent_of_their_mean_size": null}, "LDA against r²SCAN+rVV10": {"on_each_member's_sign": {"agree": 3, "disagree": 0}, "on_each_pair's_order": {"agree": 1, "disagree": 0, "too_close_to_tell": 2}, "mean_difference": 0.1, "mean_absolute_difference_as_percent_of_the_mean_size": 0.3, "mean_absolute_difference_in_changes_between_members_as_percent_of_their_mean_size": null}}}]}